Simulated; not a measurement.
{"formula": "CrThSe3", "space_group": "Pnma", "property": "effective masses", "method": {"name": "r²SCAN without spin–orbit coupling or phonons, as the bare bands' conductivity masses, averaged over each edge's carriers at 300 K", "program": "The DFT code and BoltzTraP2 26.3.1", "known_error": "We have no test on magnets or on the bands of thorium, whose masses depend strongly on the functional."}, "notes": ["A carrier's mass is the harmonic mean over directions.", "The distance to the next band is the least at one k-point, among the states within 0.1 eV of the edge.", "A density-of-states mass is that of one band with both spins which would hold as many carriers.", "The moments are held in their order, which a real crystal may have lost at 300 K. Another order, even of nearly the same energy, can halve or double a heavy mass.", "In reality an actinide's 5f bands are much changed by spin–orbit coupling and by correlation, which are left out, so the figures for any edge that is made of them are only a rough guide.", "Coordinates of k are in the reciprocal axes of the conventional cell.", "The remaining notes are on the crystal's structure and ground state.", "r²SCAN can choose the wrong magnetic order, or give one to a crystal that really has none.", "r²SCAN puts the magnetic metals Cr, Fe and Co too low in energy beside many of their compounds, so this crystal's energy above the hull may be too high."], "caution": "Some of these results are doubtful; see the notes after them.", "values": {"electron_mass_mₑ": 1.5, "electron_masses_by_direction_mₑ": {"along b": 1.0, "along c": 1.1, "along a": 8.6}, "electron_density_of_states_mass_mₑ": 2.2, "effective_density_of_conduction_states_at_300_K_per_cm3": 8.4e+19, "conduction_bottom_at": "near k = (0, 0, 0.44)", "distance_to_the_next_conduction_band_of_its_spin_eV": 0.0, "distance_to_the_conduction_bottom_of_the_other_spin_eV": 0.55, "hole_mass_mₑ": 2.6, "hole_masses_by_direction_mₑ": {"along a": 1.8, "along c": 2.6, "along b": 4.5}, "hole_density_of_states_mass_mₑ": 3.0, "effective_density_of_valence_states_at_300_K_per_cm3": 1.3e+20, "valence_top_at": "near k = (0, 0, 0.26)", "distance_to_the_next_valence_band_of_its_spin_eV": 0.0, "distance_to_the_valence_top_of_the_other_spin_eV": 0.81}, "structure": {"cell": {"a": 7.791, "b": 9.353, "c": 6.545}, "sites": [["Cr", "4a", 0, 0, 0], ["Th", "4c", 0.1213, 0.25, 0.448], ["Se", "4c", 0.4587, 0.25, 0.6428], ["Se", "8d", 0.1677, 0.5579, 0.6714]], "relaxed_in": "r²SCAN", "starting_structure": "a calculated one from the Materials Project"}, "ground_state": {"method": "r²SCAN", "program": "dft", "energy_above_hull_meV_per_atom": 3, "magnetic_order": "ferromagnetic"}, "notes_on_the_results": {"notes": ["HSE06 puts the conduction bottom at zone-boundary point k = (0.5, 0, 0.5), so the electrons' masses may differ from these.", "HSE06 puts the valence top at Γ, so the holes' masses may differ from these.", "The gap of these bands, 0.38 eV, is well under HSE06's, 1.62, but HSE06 can overstate the gaps of such compounds, so either may be the nearer.", "The real crystal may be a metal, without these band edges.", "The remaining notes are on the crystal's structure and ground state.", "Learned potentials relaxed some other structures of this formula and put them higher, and DFT didn't calculate them, so one may still be lower.", "Without a U, the gap in r²SCAN of a compound with moments on an open d shell can be several times too narrow."]}, "run_times": {"this_property": ["r²SCAN single point with band energies, 7 runs (20 atoms, 128 k-points, spin-polarised): from 33 s (bands at 2 k-points) to 2.9 min (bands at 320 k-points) on 16 vCPUs (AMD EPYC), summing to 11 min.", "BoltzTraP2, band interpolation and Boltzmann transport (20 atoms, 8 bands, 530 irreducible k-points): 12 s on 4 vCPUs (AMD EPYC).", "Together these used 3.1 vCPU-hours."]}}